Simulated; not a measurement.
{"formula": "Cs2SeCl6", "space_group": "Fm-3m", "property": "band gap under pressure", "method": {"name": "r²SCAN+rVV10, from cells of slightly less and more volume with the shape and atoms relaxed, at 0 K", "program": "dft", "known_error": "In our tests of r²SCAN on nine mostly stiff crystals without moments, the gap's dE/d ln V was on average 1.0 eV from the measured one and its dE/dP 7 meV per GPa, though a soft crystal's error per GPa can be many times that."}, "notes": ["The remaining notes are on the crystal's structure and ground state.", "The gap of a halide in r²SCAN+rVV10 is typically 25 to 35% too narrow, by our tests."], "structure": {"cell": {"a": 10.204}, "sites": [["Cs", "8c", 0.25, 0.25, 0.25], ["Se", "4a", 0, 0, 0], ["Cl", "24e", 0.2373, 0, 0]], "relaxed_in": "r²SCAN+rVV10", "starting_structure": "a measured one from the Crystallography Open Database"}, "values": {"gap_slope_with_pressure_meV_per_GPa": -120, "gap_slope_with_log_volume_eV": 1.92, "least_direct_gap_slope_with_log_volume_eV": 1.2, "hydrostatic_bulk_modulus_GPa": 16.1}, "ground_state": {"method": "r²SCAN+rVV10", "program": "dft", "energy_above_hull_meV_per_atom": 0, "band_gap_eV": 2.7, "magnetic_order": "none"}, "notes_on_the_results": {"notes": ["With 2% less and more volume (steps of 0.02 in ln V), and the shape and atoms relaxed, the pressure changes by +0.34 and −0.30 GPa, which is a bulk modulus of 16.1 GPa.", "The r²SCAN+rVV10 gap changes by −39 meV when squeezed and by +38 meV when stretched, so dE/d ln V is 1.92 eV and dE/dP is −119.8 meV per GPa.", "The least direct gap changes by −24 meV when squeezed and by +24 meV when stretched, so its dE/d ln V is 1.20 eV and its dE/dP is −74.7 meV per GPa."]}, "run_times": {"this_property": ["r²SCAN+rVV10 relaxation in a fixed cell, 3 runs (9 atoms, 5×5×5 k-mesh): from 11 s (3 steps) to 14 s (2 steps) on 4 vCPUs (AMD EPYC), summing to 38 s.", "r²SCAN+rVV10 single point with band energies, 3 runs (9 atoms, 4×4×4 k-mesh, bands at 10 k-points): 8 to 9 s each on 4 vCPUs (AMD EPYC), summing to 26 s.", "Together these used 4.3 vCPU-minutes."]}}